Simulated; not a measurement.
{"formula": "SrPtGe", "space_group": "P2_13", "property": "surface energy and work function", "of": {"face": "(1 1 0)", "termination": "Sr, with SrPtGe at 1.10 Å beneath it as cut"}, "method": {"name": "r²SCAN on a slab", "program": "dft", "known_error": "In our r²SCAN tests, work functions were 0.2 eV too low on average and up to 0.7 (37 faces of 16 crystals), and five elements' mean surface energies within 21% of measurement; compounds' are untested."}, "notes": ["The surface stress is rough: in our test on one face of a metal, it went from 0.8 to 1.9 N/m with the mesh and the thickness.", "The cut parts a slightly buckled plane of atoms, and a face that ends in the whole plane can have very different values.", "The cut breaks 12.9 Sr–Ge (3.38 to 3.42 Å), 12.9 Sr–Sr (4.06 Å), 6.4 Sr–Pt (3.33 Å) and 3.2 Pt–Ge (2.41 Å) bonds per nm², for the two new faces together.", "The slab is bare and stoichiometric. A learned potential (PET-OMat) chose its cut and starting positions, from which r²SCAN relaxed it. A reconstruction may have been missed, and no other thickness was tried.", "The values leave out spin–orbit coupling."], "values": {"surface_energy_J_per_m2": 0.97, "work_function_eV": 2.56, "tensile_surface_stress_averaged_over_directions_N_per_m": 0.4, "outer_atoms_move_out_from_slab_middle_A": {"Sr": -0.36}}, "structure": {"cell": {"a": 6.627}, "sites": [["Sr", "4a", 0.1176, 0.1176, 0.1176], ["Pt", "4a", 0.8336, 0.8336, 0.8336], ["Ge", "4a", 0.4156, 0.4156, 0.4156]], "relaxed_in": "r²SCAN", "starting_structure": "a calculated one from the Materials Project", "slab": {"atoms": 36, "thickness_A": 14.1, "surface_cell": {"a": 6.63, "b": 9.37, "gamma": 90.0}}}, "ground_state": {"method": "r²SCAN", "program": "dft", "energy_above_hull_meV_per_atom": 0, "magnetic_order": "none"}, "run_times": {"this_property": ["The learned potential PET-OMat, first guess at the structure, which DFT may not use (12 atoms): 9 s on 4 vCPUs (Intel Xeon).", "The learned potential PET-OMat, screening and relaxations of candidate slabs, 4 runs (at most 112 atoms): from 74 s (1 face) to 4.3 min (9 faces) on 16 vCPUs (AMD EPYC), summing to 8.8 min.", "r²SCAN relaxation in a fixed cell, 5 runs (cell with vacuum): from 40 s (36 atoms, 16 k-points, 5 steps) to 1.8 min (24 atoms, 36 k-points, 9 steps) on 16 vCPUs (AMD EPYC), summing to 5.8 min.", "r²SCAN single point, 7 runs: from 32 s (12 atoms, 810 k-points) to 90 s (36 atoms, 54 k-points, cell with vacuum) on 16 vCPUs (AMD EPYC), summing to 5.9 min.", "r²SCAN single point (12 atoms, 612 k-points): 3.5 min on 4 vCPUs (AMD EPYC).", "Together these used 5.7 vCPU-hours.", "These runs were for 5 cuts of its faces together."]}}